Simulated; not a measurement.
{"formula": "Sr2RhIrO8", "space_group": "P-1", "property": "effective masses", "method": {"name": "r²SCAN without spin–orbit coupling or phonons, as the bare bands' conductivity masses, averaged over each edge's carriers at 300 K", "program": "The DFT code and BoltzTraP2 26.3.1", "known_error": "We have no test on magnets or on bands as narrow as its electrons', whose masses depend strongly on the functional, and whose real carriers often hop as small polarons."}, "notes": ["A carrier's mass is the harmonic mean over directions.", "The distance to the next band is the least at one k-point, among the states within 0.1 eV of the edge.", "Spin–orbit coupling on its heavy atoms can change the masses markedly.", "The moments are held in their order, which a real crystal may have lost at 300 K. Another order, even of nearly the same energy, can halve or double a heavy mass.", "The remaining notes are on the crystal's structure and ground state.", "The ground state's two gaps alone don't show whether spin–orbit coupling has inverted the bands.", "The magnetic orders were compared without spin–orbit coupling, which is strong on Rh, and can change which is lowest.", "r²SCAN can choose the wrong magnetic order, or give one to a crystal that really has none."], "caution": "Some of these results are doubtful; see the notes after them.", "values": {"electron_mass_mₑ": 7.1, "electron_masses_by_direction_mₑ": {"at 14° from the normal to the ac plane": 3.1, "at 25° from the normal to the bc plane": 14, "at 18° from [101]": 28}, "electron_density_of_states_mass_mₑ": 8.1, "effective_density_of_conduction_states_at_300_K_per_cm3": 5.7e+20, "distance_to_the_next_conduction_band_of_its_spin_eV": 0.01, "hole_mass_mₑ": 1.8, "hole_masses_by_direction_mₑ": {"at 4° from b": 0.74, "at 26° from [1−11]": 4.9, "at 18° from the normal to the ab plane": 11}, "hole_density_of_states_mass_mₑ": 3.3, "effective_density_of_valence_states_at_300_K_per_cm3": 1.5e+20, "distance_to_the_next_valence_band_of_its_spin_eV": 0.22}, "structure": {"cell": {"a": 5.22, "b": 6.097, "c": 6.138, "alpha": 76.14, "beta": 69.93, "gamma": 74.52}, "sites": [["Sr", "2i", 0.3813, 0.8225, 0.3391], ["Rh", "1a", 0, 0, 0], ["Ir", "1c", 0, 0.5, 0], ["O", "2i", 0.1938, 0.0307, 0.6788], ["O", "2i", 0.2121, 0.6789, 0.0684], ["O", "2i", 0.2127, 0.5301, 0.6992], ["O", "2i", 0.2273, 0.1881, 0.0557]], "relaxed_in": "r²SCAN", "starting_structure": "a calculated one from the Alexandria database"}, "ground_state": {"method": "r²SCAN", "program": "dft", "energy_above_hull_meV_per_atom": 93, "magnetic_order": "antiferromagnetic"}, "notes_on_the_results": {"notes": ["The gap of these bands, 0.13 eV, is well under HSE06's, 1.03, but HSE06 can overstate the gaps of such compounds, so either may be the nearer.", "The real crystal may be a metal, without these band edges.", "The magnetic cell is twice as large as the crystal's primitive cell. That folds the bands, so the next band can be the same one, brought from another wavevector.", "The remaining notes are on the crystal's structure and ground state.", "Without a U, the gap in r²SCAN of a compound with moments on an open d shell can be several times too narrow."]}, "run_times": {"this_property": ["r²SCAN single point with band energies, 5 runs (24 atoms, 105 k-points, spin-polarised): from 44 s (bands at 85 k-points) to 1.8 min (bands at 320 k-points) on 16 vCPUs (AMD EPYC), summing to 6.8 min.", "BoltzTraP2, band interpolation and Boltzmann transport (24 atoms, 14 bands, 610 irreducible k-points): 8 s on 4 vCPUs (AMD EPYC).", "Together these used 1.8 vCPU-hours."]}}